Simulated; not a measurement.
{"material": "amorphous SiO₂/largely crystalline HfO₂ with an oxide layer of 75% Mo and 25% Tc", "family": "dipole layers between amorphous silica and largely crystalline hafnia", "design": {"dopant": "Tc", "codopant": "Mo", "share": 75}, "added_cations_1e14_per_cm2": {"Mo": 5.44, "Tc": 1.81}, "method": "Learned potentials made this structure. NEP89 quenched the two films, and PET-MAD relaxed them, and then, with every mass set to 25 u, melted the middle of the stack at 5000 K, held it at 3200 K for 4.5 ps, cooled it to 1400 K in 9 ps and then to 100 K, and relaxed it. r²SCAN at 500 eV (PAW, Γ point, dipole correction) then relaxed it for up to 12 steps, towards 0.12 eV/Å. Atoms tagged 0 stayed where the potentials put them, and those tagged 2 moved as one body. The undoped stacks' and crystalline oxides' values were calculated beforehand in the DFT code, with the same PAW files. A threshold shift is the vacuum step of a blank, which is the same stack with a layer of HfO₂, less this stack's. In trials with Tc alone, no chain of bonds joined the silica to the hafnia in 8 of 11 cells. The shift of such a cell is that of two separate faces with the oxide between them, and not of a bonded gate stack.", "check_against_measurements": "This method missed its check: for six elements, differences between mean shifts were 0.32 V off, where 0.25 was allowed and predicting no change gives 0.44. That supports a large change's direction, and not its size. The other quantities are unchecked. No measured shift was compared for Mo. No measured shift was compared for Tc.", "limits": "There is no silicon channel, gate metal or fixed charge, and the layer was put at the interface by hand. The potentials have no explicit long-range electrostatics. PET-MAD's energies favour large dipoles more than r²SCAN's do, so it probably exaggerates differences between layers. The slab's free faces can set its gap. The melt's height is fixed by an assumed volume for each oxide, which the added thickness mostly repeats.", "note": "This is one small glass. Its step scatters from glass to glass by 0.6 to 1.2 V, depending on the layer, so only the mean of many is a prediction. A state's shares are as the DFT code divides it among the atoms, and another division would give other shares.", "zero_of_the_shifts": "The blank only adds HfO₂ to HfO₂, which should shift nothing, yet its vacuum step lies 0.26 ± 0.05 V from that of the stack with no layer, for an unknown cause. So the zero of these shifts is unsure by about that much, and those from the blank were mostly more negative than the measured ones.", "r2SCAN": {"vacuum_step_hafnia_less_silica_eV": -1.587, "slab_gap_eV": 2.492, "highest_filled_state_shares": {"Si": 0.0, "O": 0.95, "Hf": 0.03, "Tc": 0.01, "Mo": 0.01}, "lowest_empty_state_shares": {"Si": 0.0, "O": 0.36, "Hf": 0.04, "Tc": 0.01, "Mo": 0.59}, "threshold_shift_V": 0.169, "largest_force_left_eV_per_angstrom": 0.11, "dopants": {"Mo": {"effective_coordination_number": 3.94, "oxygen_bond_angstrom": 1.8, "share_of_its_oxygens_on_Si": 0.09, "share_of_its_oxygens_on_Hf": 0.43}, "Tc": {"effective_coordination_number": 3.89, "oxygen_bond_angstrom": 1.711, "share_of_its_oxygens_on_Si": 0.0, "share_of_its_oxygens_on_Hf": 0.5}}, "Si_O_Si_bridges": 47, "oxygens_on_one_Si": 2, "O_O_bonds": 0}, "structure_from_the_learned_potentials": {"cell_angstrom": [10.5, 10.5, 31.0], "elements": "Si O O Si Si Si Si O O Si Si O Si O O O O O O Si O O Si O O O O Si O Si O Si O O O O O O Si O O O Si O Si O Si Si O Si O Si Si O O Si O O O O O O O Si O Si O O O O O O O O O Hf Hf Hf O O O Hf O Hf O Hf O Hf Hf Hf O O O Hf O O Hf Hf O O Hf Hf O O O Hf O O Hf O O Hf O O O O O Hf Hf O O Hf O O Hf O O Hf Hf O O O O O O O O O O O Hf O O O O O O O O O O Tc O Mo Mo O O Tc O Mo O Mo O O O O O O O O Mo O O O Mo O O", "tags": "000110000011010101110110011001011111011101001111100011011110010010101010121212222212222122112112112121211122111211212122112212222111211211211122111111111111111111111111111111111", "positions_angstrom": [[0.76, 0.581, 5.83], [4.452, 4.374, 7.996], [8.65, 3.185, 6.719], [3.824, 3.397, 12.095], [10.099, 5.134, 10.258], [4.683, 7.5, 6.53], [5.706, 1.906, 5.923], [0.191, 9.733, 6.537], [2.17, 0.05, 5.178], [8.631, 1.666, 6.13], [6.173, 6.938, 10.483], [4.6, 6.953, 10.204], [9.533, 9.768, 7.68], [4.473, 5.4, 15.901], [4.379, 6.017, 5.917], [0.721, 4.39, 11.224], [1.183, 1.844, 6.756], [1.583, 0.399, 10.765], [8.902, 5.37, 11.305], [7.943, 1.521, 11.65], [5.341, 3.475, 5.658], [5.593, 9.981, 9.16], [7.599, 4.552, 11.717], [3.704, 10.429, 7.433], [3.813, 7.754, 7.886], [4.251, 10.118, 11.404], [0.085, 6.649, 9.929], [9.352, 4.511, 7.323], [2.787, 3.875, 6.019], [1.373, 5.091, 12.569], [4.206, 8.718, 5.539], [6.636, 2.999, 13.708], [10.176, 10.028, 9.141], [7.497, 4.322, 13.317], [7.538, 1.723, 13.219], [6.825, 0.497, 11.116], [7.197, 1.58, 5.38], [6.398, 8.403, 11.188], [3.274, 4.279, 9.123], [6.394, 5.567, 11.315], [8.646, 0.603, 7.373], [2.845, 4.467, 12.83], [1.56, 3.396, 6.967], [2.054, 3.38, 8.512], [3.307, 7.188, 9.302], [9.821, 6.102, 16.695], [0.942, 7.601, 10.943], [3.148, 0.77, 10.968], [2.234, 8.12, 10.081], [7.62, 7.162, 7.678], [9.89, 1.242, 5.137], [4.726, 0.668, 8.463], [5.757, 9.845, 10.781], [3.127, 1.94, 12.076], [8.622, 8.436, 7.675], [0.048, 10.355, 10.681], [7.123, 6.839, 9.177], [3.808, 1.368, 9.591], [3.935, 3.895, 10.543], [9.582, 4.357, 8.919], [0.354, 4.46, 6.688], [0.098, 8.899, 11.43], [4.675, 0.869, 5.203], [4.265, 4.461, 6.372], [9.43, 0.879, 11.334], [3.661, 10.243, 5.808], [2.589, 5.748, 9.179], [8.454, 5.859, 7.094], [1.378, 6.69, 12.235], [5.608, 1.663, 7.54], [7.718, 3.043, 11.03], [6.298, 7.531, 6.791], [2.313, 5.158, 21.926], [6.518, 1.594, 25.861], [2.719, 9.114, 15.96], [5.08, 1.593, 24.335], [5.847, 1.474, 20.386], [10.335, 5.088, 24.331], [6.192, 10.342, 24.048], [8.962, 5.087, 25.799], [3.666, 6.848, 23.856], [10.33, 1.592, 24.332], [4.86, 0.707, 15.704], [5.077, 8.594, 24.341], [3.664, 10.346, 23.852], [7.665, 10.341, 25.433], [8.924, 3.332, 23.848], [3.443, 6.898, 21.768], [7.668, 6.84, 25.433], [7.668, 3.337, 25.431], [2.259, 8.604, 21.896], [0.473, 4.89, 18.896], [3.706, 8.598, 25.813], [2.531, 2.836, 18.346], [10.153, 5.099, 21.912], [8.918, 6.842, 23.848], [3.32, 10.396, 21.778], [8.592, 10.345, 21.758], [1.266, 8.593, 25.86], [7.279, 10.353, 20.098], [2.415, 6.842, 25.437], [8.339, 3.228, 21.763], [6.201, 3.341, 24.04], [2.157, 1.636, 22.082], [9.964, 10.323, 20.305], [3.319, 3.275, 21.733], [0.951, 3.34, 24.04], [6.523, 5.089, 25.861], [0.644, 1.548, 20.559], [7.348, 7.006, 20.061], [7.628, 5.194, 21.929], [2.417, 3.34, 25.434], [7.348, 1.485, 21.961], [4.783, 8.585, 22.254], [0.944, 6.842, 24.047], [7.491, 8.608, 21.982], [0.942, 10.343, 24.046], [8.705, 6.948, 21.681], [2.413, 10.344, 25.437], [8.958, 8.592, 25.803], [4.023, 2.605, 19.882], [6.001, 8.635, 20.521], [3.708, 1.593, 25.809], [3.673, 3.339, 23.852], [6.169, 5.319, 20.465], [6.193, 6.843, 24.049], [1.271, 5.09, 25.86], [10.329, 8.593, 24.333], [5.084, 5.09, 24.336], [4.733, 1.63, 22.179], [4.304, 2.944, 17.136], [10.064, 8.575, 22.181], [8.914, 10.343, 23.846], [4.826, 5.003, 22.053], [7.355, 3.035, 17.694], [6.518, 8.592, 25.863], [1.936, 10.483, 20.269], [0.519, 0.117, 16.216], [1.266, 1.596, 25.862], [2.96, 4.903, 18.354], [0.816, 8.736, 20.416], [0.73, 2.021, 18.559], [3.712, 5.091, 25.805], [8.958, 1.587, 25.806], [10.033, 6.986, 20.119], [5.225, 3.194, 12.884], [8.406, 5.037, 18.83], [5.656, 5.146, 18.456], [1.242, 8.885, 18.316], [4.687, 10.247, 20.328], [6.662, 3.349, 20.46], [1.824, 9.992, 17.061], [8.788, 8.548, 18.151], [0.899, 5.369, 20.479], [8.596, 6.558, 17.951], [1.978, 6.851, 20.187], [6.456, 2.89, 15.292], [4.285, 5.745, 17.528], [6.146, 8.872, 18.398], [0.704, 4.877, 15.877], [1.773, 6.153, 16.106], [9.001, 2.778, 18.116], [1.692, 3.456, 20.395], [7.207, 6.66, 17.02], [7.312, 10.154, 16.278], [6.044, 1.037, 18.238], [4.048, 7.39, 17.684], [2.853, 0.8, 17.669], [8.819, 0.998, 18.0], [1.756, 3.566, 16.399], [5.596, 1.884, 16.636], [9.901, 1.644, 22.22], [4.8, 6.936, 20.31], [9.771, 3.556, 16.705], [7.527, 9.887, 17.936], [0.562, 4.822, 14.002], [9.327, 2.84, 20.039]]}, "structure_after_r2SCAN": {"cell_angstrom": [10.5, 10.5, 31.0], "elements": "Si O O Si Si Si Si O O Si Si O Si O O O O O O Si O O Si O O O O Si O Si O Si O O O O O O Si O O O Si O Si O Si Si O Si O Si Si O O Si O O O O O O O Si O Si O O O O O O O O O Hf Hf Hf O O O Hf O Hf O Hf O Hf Hf Hf O O O Hf O O Hf Hf O O Hf Hf O O O Hf O O Hf O O Hf O O O O O Hf Hf O O Hf O O Hf O O Hf Hf O O O O O O O O O O O Hf O O O O O O O O O O Tc O Mo Mo O O Tc O Mo O Mo O O O O O O O O Mo O O O Mo O O", "tags": "000110000011010101110110011001011111011101001111100011011110010010101010121212222212222122112112112121211122111211212122112212222111211211211122111111111111111111111111111111111", "positions_angstrom": [[0.76, 0.581, 5.83], [4.452, 4.374, 7.996], [8.65, 3.185, 6.719], [3.813, 3.408, 12.07], [10.121, 5.155, 10.225], [4.683, 7.5, 6.53], [5.706, 1.906, 5.923], [0.191, 9.733, 6.537], [2.17, 0.05, 5.178], [8.631, 1.666, 6.13], [6.185, 6.95, 10.482], [4.61, 6.949, 10.208], [9.533, 9.768, 7.68], [4.308, 5.388, 15.579], [4.379, 6.017, 5.917], [0.773, 4.4, 11.132], [1.183, 1.844, 6.756], [1.604, 0.398, 10.758], [8.954, 5.373, 11.312], [7.969, 1.531, 11.599], [5.341, 3.475, 5.658], [5.59, 9.973, 9.146], [7.637, 4.568, 11.696], [3.704, 10.429, 7.433], [3.813, 7.754, 7.886], [4.281, 10.127, 11.406], [0.082, 6.678, 9.895], [9.352, 4.511, 7.323], [2.787, 3.875, 6.019], [1.379, 5.101, 12.489], [4.206, 8.718, 5.539], [6.642, 2.996, 13.621], [10.194, 10.03, 9.129], [7.528, 4.314, 13.293], [7.551, 1.722, 13.164], [6.85, 0.518, 11.053], [7.197, 1.58, 5.38], [6.42, 8.415, 11.174], [3.266, 4.288, 9.112], [6.435, 5.59, 11.319], [8.646, 0.603, 7.373], [2.828, 4.464, 12.821], [1.56, 3.396, 6.967], [2.054, 3.38, 8.512], [3.319, 7.191, 9.302], [9.617, 6.224, 16.403], [0.953, 7.62, 10.908], [3.166, 0.766, 10.972], [2.248, 8.141, 10.056], [7.62, 7.162, 7.678], [9.89, 1.242, 5.137], [4.726, 0.668, 8.463], [5.778, 9.855, 10.765], [3.138, 1.943, 12.072], [8.622, 8.436, 7.675], [0.07, 10.362, 10.665], [7.127, 6.832, 9.173], [3.819, 1.371, 9.593], [3.925, 3.909, 10.529], [9.582, 4.357, 8.919], [0.354, 4.46, 6.688], [0.11, 8.908, 11.415], [4.675, 0.869, 5.203], [4.265, 4.461, 6.372], [9.456, 0.894, 11.305], [3.661, 10.243, 5.808], [2.589, 5.76, 9.167], [8.454, 5.859, 7.094], [1.411, 6.698, 12.179], [5.608, 1.663, 7.54], [7.749, 3.062, 10.998], [6.298, 7.531, 6.791], [2.031, 5.281, 21.639], [6.232, 1.711, 25.57], [2.409, 9.203, 15.635], [4.794, 1.71, 24.044], [5.595, 1.595, 20.106], [10.05, 5.205, 24.04], [5.907, 10.459, 23.757], [8.677, 5.204, 25.508], [3.381, 6.965, 23.564], [10.044, 1.709, 24.041], [4.52, 0.754, 15.356], [4.792, 8.711, 24.05], [3.379, 10.463, 23.561], [7.38, 10.458, 25.142], [8.639, 3.45, 23.556], [3.173, 7.014, 21.469], [7.382, 6.958, 25.142], [7.383, 3.455, 25.14], [1.986, 8.712, 21.602], [0.28, 5.016, 18.567], [3.421, 8.715, 25.522], [2.299, 2.925, 18.049], [9.883, 5.203, 21.587], [8.632, 6.96, 23.557], [3.057, 10.505, 21.486], [8.33, 10.454, 21.468], [0.98, 8.71, 25.569], [7.034, 10.456, 19.798], [2.13, 6.96, 25.146], [8.067, 3.348, 21.482], [5.916, 3.458, 23.748], [1.894, 1.751, 21.797], [9.715, 10.438, 20.03], [3.057, 3.392, 21.449], [0.666, 3.457, 23.749], [6.238, 5.206, 25.57], [0.392, 1.655, 20.29], [7.091, 7.124, 19.79], [7.354, 5.318, 21.648], [2.132, 3.458, 25.143], [7.08, 1.588, 21.673], [4.503, 8.693, 21.958], [0.659, 6.96, 23.756], [7.218, 8.727, 21.703], [0.657, 10.461, 23.755], [8.441, 7.062, 21.387], [2.128, 10.461, 25.146], [8.673, 8.71, 25.512], [3.776, 2.721, 19.606], [5.738, 8.741, 20.231], [3.423, 1.71, 25.518], [3.388, 3.456, 23.56], [5.913, 5.435, 20.174], [5.908, 6.961, 23.758], [0.986, 5.207, 25.569], [10.044, 8.71, 24.042], [4.799, 5.207, 24.045], [4.466, 1.749, 21.892], [4.086, 2.975, 16.851], [9.793, 8.684, 21.885], [8.629, 10.46, 23.555], [4.55, 5.12, 21.762], [7.145, 3.133, 17.604], [6.233, 8.709, 25.572], [1.685, 10.59, 19.98], [0.231, 0.237, 15.93], [0.98, 1.713, 25.57], [2.803, 4.981, 18.066], [0.558, 8.848, 20.116], [0.492, 2.123, 18.296], [3.426, 5.209, 25.514], [8.673, 1.704, 25.515], [9.782, 7.091, 19.822], [5.244, 3.22, 12.8], [8.195, 5.191, 18.583], [5.473, 5.256, 18.144], [0.965, 8.984, 18.012], [4.443, 10.366, 20.055], [6.402, 3.471, 20.202], [1.537, 10.088, 16.749], [8.557, 8.68, 17.862], [0.658, 5.472, 20.178], [8.402, 6.678, 17.68], [1.726, 6.957, 19.875], [6.381, 2.844, 15.191], [4.102, 5.808, 17.187], [5.898, 8.951, 18.121], [0.489, 4.957, 15.688], [1.595, 6.202, 15.934], [8.796, 2.832, 17.858], [1.428, 3.583, 20.12], [7.021, 6.782, 16.738], [7.006, 10.336, 16.023], [5.779, 1.095, 17.973], [3.878, 7.455, 17.282], [2.586, 0.874, 17.368], [8.598, 1.05, 17.727], [1.526, 3.62, 16.191], [5.317, 1.845, 16.343], [9.629, 1.763, 21.938], [4.535, 7.04, 20.012], [9.51, 3.648, 16.425], [7.27, 9.985, 17.668], [0.434, 4.843, 13.827], [9.081, 2.946, 19.768]]}, "run_times": ["melt and quench of 2 cells with the learned potential PET-MAD, 64 runs (177 atoms): 2,484 to 8,202 s each on 4 vCPUs (AMD EPYC, Intel Xeon).", "r²SCAN relaxation, 128 runs (177 atoms): 149 to 1,150 s each on 16 vCPUs (AMD EPYC, Intel Xeon).", "HSE06 single point, 4 runs (177 atoms): 838 to 1,922 s each on 16 vCPUs (AMD EPYC, Intel Xeon)."]}